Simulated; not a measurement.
{"fragment": "O", "formula": "O", "covered_by": "Si*, 16 in the cell, or 15.7 a nm²", "face": "Ru(0001)", "about": "Part of a network of reactions for the thermal atomic layer deposition of Ru on itself. The slab was cut from the crystal at rev-vdW-DF2's lattice (a = 2.711, c = 4.276 Å), and is 6.4 Å thick, with its lowest 50% of atoms held. In rev-vdW-DF2's tests of this slab with Cl, CO and an adatom, a finer k-mesh than the energies' moved an energy of adsorption by up to 0.01 eV (0.5%), a wider cell (where the site was the same) by 0.01 eV (0.6%), and more held layers by 0.07 eV (3.3%), where the percentages are of those energies' mean size.", "method": "Plane-wave PAW DFT in our DFT code. rev-vdW-DF2 made the structures and vibrations, from starts that learned potentials proposed, and r²SCAN+rVV10, optB88-vdW and RPBE are single points on those structures. optB88-vdW is close kin to rev-vdW-DF2, so their agreement shows little. RPBE has no dispersion, so it binds large fragments too weakly, to the slab and to each other. A star marks what is adsorbed. Energies are electronic, with no zero-point energy unless they say so. PET-MAD ran with D3 dispersion. The slab is Ru64, with its lowest 32 atoms held, in a cell of 1.02 nm² by 22.5 Å, with a dipole correction. Its k-mesh is 2×2 shifted for structures and 3×3 shifted for energies, which are extrapolated from a Gaussian smearing of 0.2 eV. Each energy had a search for lower electronic states. rev-vdW-DF2's also tested for a magnet, and the other methods have spin only where it found one. In a bond or a structure the slab's atoms are marked (s) and the layer's (l), and z is from the slab's highest atom under the layer alone. Atoms count as bonded within 1.22 times the sum of their covalent radii plus 0.1 Å, and hollows of different stacking aren't told apart. Wavenumbers are with the slab held still, so by the reduced mass the stretch of a bond to one of its atoms is too low, by up to about half where that atom is much the lighter. The layer is held still too, so the stretch of a heavy atom's bond to one of its light atoms can be several times too low. The layer serves as the surface. Its atoms stay near their places in the lowest arrangement found in which all touch the slab, and none of the slab's moves by over about 1.8 Å. Each energy is taken against that layer alone. Whatever the equation names is added to the whole layer. Whether such a layer would form, or last at a process's temperature, isn't tested here.", "the_layer_alone_in_rev-vdW-DF2": {"copies_by_their_bonds": {"Si to 3 Ru": 16}, "contacts_of_bonding_length_between_copies": {"Si–Si": 48}}, "known_errors": ["Against 9 binding energies of H, O and small molecules on Ru, Rh and Ir, derived from measurements, the mean absolute error was 0.33 eV (29% of the mean size) in rev-vdW-DF2, 0.49 (43%) in r²SCAN+rVV10, 0.33 (29%) in optB88-vdW and 0.29 (25%) in RPBE. In rev-vdW-DF2, all of them were too strong. RPBE's error is mostly that of NH₃ and two alkanes, which it binds too weakly or not at all. In rev-vdW-DF2, 7 differences between them of over 0.2 eV (0.61 on average) were 25% off, and 100% had the right sign. So rev-vdW-DF2 missed our pass mark (0.2 eV and 25%, with differences under 50% off and 85% right in sign). Trends between faces are barely tested. No measured case had a halogen, a precursor or a large ligand, or was on Mo or a compound.", "That check is of clean faces. Among spectators only two values were checked, water's binding among O on Ru and CO's barrier to burning among O on Rh (with 0.44 of a layer, against the measured 0.5), and the mean absolute error was 0.18 eV (20% of the mean size) in rev-vdW-DF2, 0.33 (37%) in r²SCAN+rVV10, 0.18 (21%) in optB88-vdW and 0.27 (30%) in RPBE. These are too few for a pass.", "A lower arrangement may exist. A fragment that is no step's reactant has seldom had such a start.", "Of 161 random states and tops on covered faces, a search twice as long from another seed found one lower by over 0.1 eV for 29 (18%), by 1.12 eV at most, and only a higher one for 25. It found one for 1 of the 2 that had none.", "In 14 random cases with no spin in the narrower cells, VASP's r²SCAN+rVV10 gave the saddles' heights over their two ends within 0.008 eV of this program's on average (1.0% of their mean size), and 0.04 eV at worst."], "search": "The learned potential PET-MAD relaxed 32 starts. Another learned potential relaxed the lowest again, with more starts. DFT relaxed 3 of the proposed structures.", "reaction": "H2O(g) → O* + H2(g)", "its_energy_eV": {"covered": {"rev-vdW-DF2": -0.6, "r²SCAN+rVV10": -0.81, "optB88-vdW": -0.75, "RPBE": -0.2, "range": "0.61 eV, 103% of their mean size (0.21 eV without RPBE)", "signs": "agree"}, "clean": {"rev-vdW-DF2": -0.63, "r²SCAN+rVV10": -0.72, "optB88-vdW": -0.68, "RPBE": -0.18}}, "rise_from_the_clean_face_eV": {"rev-vdW-DF2": 0.03, "r²SCAN+rVV10": -0.09, "optB88-vdW": -0.07, "RPBE": -0.02, "range": "0.12 eV, of values near zero (0.12 eV without RPBE)", "signs": "too near zero to tell"}, "in_rev-vdW-DF2": {"bonded": "O to 2 Si", "bonded_on_the_clean_face": "O to 3 Ru", "bonds_to_the_slab_Å": {"O1–Si(l)": [1.69, 1.75]}, "bader_charge_e": -1.59, "work_function_eV": {"the_layer_alone": 5.33, "with_it": 5.3}, "wavenumbers_cm-1": "222 465 588", "structure_Å": "O1 0.00 0.00 3.07; Si(l) -0.59 1.06 1.90; Si(l) 0.98 -1.02 2.03"}, "doubts": ["Some of these results are doubtful; see the notes after them."], "notes_on_the_results": {"doubts": ["The layer itself may not last. In rev-vdW-DF2 a structure of it in which a copy rose out of contact with the slab lay 0.62 eV lower, and was set aside."]}, "run_times": ["a search for a fragment's layers with the learned potential PET-MAD (86 atoms): 1,168 s on 16 vCPUs (AMD EPYC).", "anneals by molecular dynamics, and relaxations with a learned potential, and not DFT (80 atoms): 99 s on one shared H100.", "relaxations with a learned potential, and not DFT, 2 runs (80 to 81 atoms): 1 to 5 s each on one shared H100.", "rev-vdW-DF2 relaxation of a slab in our DFT code, 8 runs (80 to 81 atoms): 40 to 216 s each on 16 vCPUs (AMD EPYC, Intel Xeon).", "rev-vdW-DF2 single point on a slab in our DFT code, with a search for lower electronic states, 3 runs (80 to 81 atoms): 19 to 343 s each on 16 vCPUs (AMD EPYC, Intel Xeon).", "a search for a fragment's poses with the learned potential PET-MAD (81 atoms): 73 s on 16 vCPUs (Intel Xeon).", "r²SCAN+rVV10 single point on a slab in our DFT code, with a search for lower electronic states, 2 runs (80 to 81 atoms): 103 to 523 s each on 16 vCPUs (AMD EPYC, Intel Xeon).", "optB88-vdW single point on a slab in our DFT code, with a search for lower electronic states, 2 runs (80 to 81 atoms): 30 to 51 s each on 16 vCPUs (AMD EPYC).", "RPBE single point on a slab in our DFT code, with a search for lower electronic states, 2 runs (80 to 81 atoms): 25 to 56 s each on 16 vCPUs (AMD EPYC).", "rev-vdW-DF2 force constants of an adsorbate by finite differences in our DFT code (81 atoms): 281 s on 16 vCPUs (Intel Xeon)."]}